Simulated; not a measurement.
{"material": "amorphous Hf₀.₉Be₀.₁O₁.₉ on 4H-SiC", "family": "amorphous insulators on GaN and silicon carbide", "design": {"channel": "4H-SiC", "host": "Hf", "guest": "Be", "share": 0.1, "nitrogen": 0}, "what": "one cell of amorphous Hf₀.₉Be₀.₁O₁.₉", "formula": "Be4Hf32O68", "method": "Quenched from the melt with the learned potential PET-MAD, which also gave the vibrations, and relaxed with its cell in r²SCAN (our DFT code). The gap with vibrations is from one snapshot, so its difference from the gap at rest is noisy. A gap is at Γ. It passes over one filled level for every 20 anions, and up to as many empty ones that are spread over fewer than ten atoms. The optical permittivity is from r²SCAN in VASP.", "check_against_measurements": {"summary": "Barriers for holes were compared with 18 photoemission values from three groups, mostly of simple oxides on GaN. A change of insulator within one group's values was 0.63 eV off, against 1.03 eV for predicting no change, but among the metal oxides alone it was hardly better than predicting no change. Barriers for electrons failed the same check (1.6 eV off, no better than no change), and oxynitrides, the interface's own dipole and the other properties are unchecked.", "properties": {"barrier for holes": {"bar": "missed, with an error in a change of 0.63 eV, where 0.5 was allowed and predicting no change gives 1.03", "least_change_taken_as_resolved": "0.65 eV"}}, "failed": {"barrier for electrons": "an error in a change of 1.63 eV, against a bar of 0.50 and 1.60 for predicting no change"}}, "known_limit": "Against 12 measured cases on GaN and SiC, ten of this method's conduction edges were within about 0.8 eV, as often high as low. MgO's was about 3 eV too low, and that of an oxide of Al and Ti 1.5 eV too high. So a change in the barrier for electrons between insulators was no better than predicting none.", "caveats": ["By our own rule, a cell is partly crystallised if its cations' strongest Bragg peak is over half a perfect crystal's. Glassy ones have 0.15 to 0.4 of it, and some lie between.", "The hybrid's gaps of these glasses can miss those of real films by about 2 eV either way. Silica's is 9.9 eV against a measured 8.9 (Afanas'ev and Stesmans, 2000), and MgO's barriers on GaN are 2.3 eV for holes and 0.1 for electrons, against a measured 1.2 and 2.8 (Supardan and colleagues, 2019)."], "quench_ps": 14.1, "partly_crystallised": false, "density_g_cm3": 8.678, "optical_permittivity_zz": 4.08, "gap_ev": {"r2scan": 4.619, "hse06": 5.742, "dielectric_dependent_pbe0": 6.454, "dielectric_dependent_pbe0_with_vibrations": 6.308}, "cations": {"Be": {"anions_around": 3.5, "median_bond_angstrom": 1.586}, "Hf": {"anions_around": 6.375, "median_bond_angstrom": 2.102}}, "largest_force_left_ev_angstrom": 0.028, "structure_from_learned_potential": {"lattice_angstrom": [[10.956, 0.0, 0.0], [0.0, 10.956, 0.0], [0.0, 0.0, 10.956]], "sites_fractional": [["O", 0.8654, 0.022, 0.2033], ["O", 0.8084, 0.944, 0.4314], ["Hf", 0.4369, 0.8542, 0.8809], ["O", 0.3058, 0.3466, 0.8329], ["Be", 0.9369, 0.1196, 0.9141], ["Hf", 0.146, 0.2365, 0.074], ["O", 0.3171, 0.9955, 0.7767], ["O", 0.5206, 0.4782, 0.7297], ["Hf", 0.8664, 0.8387, 0.772], ["O", 0.6317, 0.7733, 0.2596], ["O", 0.9124, 0.3912, 0.4824], ["O", 0.1208, 0.1213, 0.6579], ["Hf", 0.8065, 0.1821, 0.1332], ["O", 0.8791, 0.2434, 0.2929], ["O", 0.4043, 0.1228, 0.4556], ["Hf", 0.6707, 0.1237, 0.8457], ["Hf", 0.9819, 0.061, 0.3276], ["O", 0.5568, 0.9812, 0.8064], ["Hf", 0.4858, 0.8947, 0.2003], ["O", 0.9636, 0.184, 0.0382], ["Hf", 0.9008, 0.3805, 0.9091], ["O", 0.198, 0.3505, 0.2054], ["Be", 0.1792, 0.0801, 0.5356], ["Hf", 0.1216, 0.9662, 0.767], ["O", 0.3043, 0.9186, 0.2272], ["Hf", 0.8612, 0.4945, 0.6409], ["O", 0.8039, 0.3773, 0.0619], ["O", 0.4374, 0.8031, 0.3677], ["O", 0.4308, 0.1858, 0.6876], ["O", 0.6715, 0.5001, 0.3064], ["O", 0.6983, 0.6006, 0.0397], ["Hf", 0.2589, 0.8394, 0.3939], ["O", 0.6613, 0.6901, 0.4959], ["Hf", 0.2502, 0.532, 0.1996], ["O", 0.2097, 0.6945, 0.2857], ["O", 0.6747, 0.0957, 0.0337], ["Hf", 0.7528, 0.3492, 0.3854], ["Hf", 0.4213, 0.0158, 0.6127], ["O", 0.5204, 0.2082, 0.9104], ["O", 0.0787, 0.8989, 0.346], ["O", 0.5011, 0.4168, 0.0214], ["Hf", 0.1249, 0.6801, 0.9591], ["Hf", 0.1435, 0.4316, 0.7754], ["O", 0.4142, 0.3737, 0.5033], ["Hf", 0.0389, 0.7242, 0.5833], ["O", 0.2524, 0.961, 0.5382], ["O", 0.24, 0.4721, 0.383], ["Hf", 0.5023, 0.1799, 0.1045], ["O", 0.4414, 0.6092, 0.5251], ["O", 0.18, 0.0848, 0.9339], ["O", 0.2662, 0.821, 0.9469], ["O", 0.0673, 0.5469, 0.6236], ["Hf", 0.5457, 0.3333, 0.6219], ["Hf", 0.529, 0.637, 0.3654], ["O", 0.5448, 0.0537, 0.2503], ["O", 0.6497, 0.2769, 0.1955], ["O", 0.4808, 0.6722, 0.8575], ["O", 0.9506, 0.7011, 0.4199], ["O", 0.1453, 0.1722, 0.4284], ["Hf", 0.0317, 0.2683, 0.5601], ["O", 0.0743, 0.5951, 0.1293], ["O", 0.9687, 0.9982, 0.8558], ["O", 0.088, 0.3347, 0.9281], ["Hf", 0.4088, 0.5012, 0.8862], ["Hf", 0.2997, 0.2869, 0.3853], ["O", 0.0017, 0.8988, 0.6317], ["O", 0.9737, 0.3497, 0.7162], ["O", 0.8357, 0.2064, 0.8638], ["O", 0.1929, 0.3573, 0.597], ["O", 0.4298, 0.2493, 0.2684], ["Hf", 0.5454, 0.6727, 0.6744], ["O", 0.852, 0.7488, 0.2133], ["Hf", 0.7421, 0.0795, 0.547], ["Be", 0.5095, 0.1524, 0.3597], ["O", 0.4079, 0.0021, 0.0352], ["Hf", 0.3476, 0.1695, 0.86], ["O", 0.4387, 0.8192, 0.6833], ["Hf", 0.2725, 0.5311, 0.553], ["O", 0.0804, 0.8286, 0.0818], ["O", 0.4329, 0.5627, 0.2288], ["O", 0.8357, 0.8083, 0.9433], ["Hf", 0.6424, 0.4549, 0.1231], ["O", 0.6983, 0.4282, 0.553], ["O", 0.6418, 0.207, 0.4384], ["Hf", 0.0332, 0.7392, 0.2376], ["O", 0.3286, 0.2217, 0.0447], ["O", 0.5546, 0.8279, 0.038], ["O", 0.9146, 0.1351, 0.5019], ["O", 0.5931, 0.9688, 0.5673], ["O", 0.027, 0.5444, 0.8771], ["O", 0.8744, 0.6793, 0.6615], ["O", 0.7687, 0.9944, 0.7183], ["Be", 0.638, 0.9161, 0.7016], ["O", 0.7874, 0.4663, 0.7994], ["O", 0.2138, 0.7107, 0.5237], ["Hf", 0.7268, 0.7658, 0.075], ["O", 0.6731, 0.2062, 0.6767], ["O", 0.273, 0.5668, 0.0047], ["O", 0.6809, 0.7835, 0.7322], ["Hf", 0.2139, 0.9607, 0.0736], ["O", 0.1218, 0.0872, 0.1861], ["O", 0.0721, 0.7786, 0.8014], ["Hf", 0.7803, 0.7763, 0.388], ["O", 0.2766, 0.5588, 0.7449]]}, "structure_after_r2scan": {"lattice_angstrom": [[10.994, 0.028, -0.014], [0.028, 10.922, -0.086], [-0.014, -0.086, 10.894]], "sites_fractional": [["O", 0.8645, 0.0204, 0.1977], ["O", 0.8102, 0.9437, 0.4279], ["Hf", 0.4388, 0.8548, 0.8811], ["O", 0.3052, 0.3467, 0.8335], ["Be", 0.9376, 0.1232, 0.9137], ["Hf", 0.1451, 0.2351, 0.0731], ["O", 0.318, 0.9954, 0.7762], ["O", 0.5188, 0.4759, 0.728], ["Hf", 0.8665, 0.8399, 0.7722], ["O", 0.6325, 0.7748, 0.2602], ["O", 0.9114, 0.3919, 0.4798], ["O", 0.1191, 0.123, 0.6597], ["Hf", 0.8061, 0.1825, 0.1302], ["O", 0.8765, 0.2398, 0.2933], ["O", 0.4024, 0.1194, 0.4548], ["Hf", 0.6697, 0.1248, 0.8462], ["Hf", 0.9781, 0.0581, 0.3258], ["O", 0.5558, 0.9824, 0.8045], ["Hf", 0.4864, 0.8949, 0.2017], ["O", 0.965, 0.1832, 0.0407], ["Hf", 0.8996, 0.3872, 0.9094], ["O", 0.1984, 0.3479, 0.208], ["Be", 0.1768, 0.0803, 0.5369], ["Hf", 0.1221, 0.968, 0.7661], ["O", 0.3047, 0.9165, 0.2272], ["Hf", 0.8613, 0.4966, 0.6392], ["O", 0.8029, 0.3792, 0.0632], ["O", 0.4368, 0.805, 0.3697], ["O", 0.4335, 0.1843, 0.687], ["O", 0.674, 0.5044, 0.3076], ["O", 0.6993, 0.6017, 0.0398], ["Hf", 0.2572, 0.8391, 0.393], ["O", 0.6625, 0.6911, 0.4971], ["Hf", 0.2516, 0.5302, 0.1996], ["O", 0.2108, 0.6923, 0.2857], ["O", 0.6726, 0.0948, 0.0338], ["Hf", 0.75, 0.3498, 0.384], ["Hf", 0.4218, 0.013, 0.6117], ["O", 0.5195, 0.2084, 0.9118], ["O", 0.0783, 0.8971, 0.3436], ["O", 0.5017, 0.419, 0.0199], ["Hf", 0.1288, 0.6807, 0.9568], ["Hf", 0.143, 0.4289, 0.775], ["O", 0.4111, 0.3725, 0.5045], ["Hf", 0.0413, 0.7232, 0.5839], ["O", 0.2497, 0.9605, 0.5404], ["O", 0.2404, 0.4722, 0.3838], ["Hf", 0.5009, 0.1797, 0.1059], ["O", 0.443, 0.6079, 0.5253], ["O", 0.1807, 0.084, 0.9348], ["O", 0.2686, 0.8206, 0.9455], ["O", 0.0662, 0.5458, 0.6241], ["Hf", 0.5457, 0.3306, 0.6182], ["Hf", 0.5296, 0.6396, 0.3666], ["O", 0.5451, 0.0538, 0.2523], ["O", 0.6495, 0.28, 0.1974], ["O", 0.4815, 0.6723, 0.8573], ["O", 0.9523, 0.6993, 0.4183], ["O", 0.1429, 0.1696, 0.4286], ["Hf", 0.0291, 0.2691, 0.5582], ["O", 0.0764, 0.5901, 0.128], ["O", 0.9691, 0.0004, 0.8551], ["O", 0.086, 0.3338, 0.9281], ["Hf", 0.4097, 0.5022, 0.8855], ["Hf", 0.2956, 0.2856, 0.3847], ["O", 0.0005, 0.8985, 0.6311], ["O", 0.9711, 0.3503, 0.7158], ["O", 0.8335, 0.2089, 0.869], ["O", 0.1917, 0.3559, 0.5956], ["O", 0.4292, 0.2495, 0.2707], ["Hf", 0.5487, 0.6713, 0.6741], ["O", 0.853, 0.7483, 0.2121], ["Hf", 0.7413, 0.0795, 0.5475], ["Be", 0.5068, 0.1531, 0.3611], ["O", 0.4078, 0.0024, 0.0373], ["Hf", 0.3482, 0.1704, 0.8592], ["O", 0.4411, 0.8174, 0.6822], ["Hf", 0.2745, 0.5312, 0.5542], ["O", 0.0834, 0.8251, 0.0821], ["O", 0.4352, 0.561, 0.2292], ["O", 0.8405, 0.8062, 0.944], ["Hf", 0.6413, 0.4577, 0.124], ["O", 0.6975, 0.4293, 0.5526], ["O", 0.6369, 0.2093, 0.4414], ["Hf", 0.033, 0.734, 0.2364], ["O", 0.3284, 0.2229, 0.0449], ["O", 0.5571, 0.8298, 0.0374], ["O", 0.9116, 0.1359, 0.503], ["O", 0.5944, 0.9681, 0.5665], ["O", 0.0269, 0.5448, 0.8782], ["O", 0.8748, 0.6815, 0.6589], ["O", 0.768, 0.9954, 0.7185], ["Be", 0.6392, 0.9169, 0.7011], ["O", 0.7876, 0.4726, 0.7991], ["O", 0.2153, 0.7098, 0.5235], ["Hf", 0.7285, 0.7673, 0.0741], ["O", 0.6748, 0.2079, 0.6784], ["O", 0.2765, 0.5689, 0.0063], ["O", 0.6816, 0.7851, 0.7347], ["Hf", 0.214, 0.9591, 0.0746], ["O", 0.1214, 0.0863, 0.186], ["O", 0.0755, 0.7786, 0.7984], ["Hf", 0.782, 0.7742, 0.3875], ["O", 0.2724, 0.5587, 0.7487]]}, "run_times": ["r²SCAN and HSE06 on the channel's crystal in our DFT code (8 atoms): 8 s on 16 vCPUs (Intel Xeon).", "melt, quench and vibrations of the glass with PET-MAD, 6 runs (104 atoms): 2,281 to 2,843 s each on 4 vCPUs (AMD EPYC).", "r²SCAN relaxation of the glass in our DFT code, 6 runs (104 atoms): 133 to 531 s each on 16 vCPUs (AMD EPYC).", "levels of the glass in our DFT code, once with HSE06 and twice with dielectric-dependent PBE0, 6 runs (104 atoms): 481 to 760 s each on 16 vCPUs (AMD EPYC).", "melt and quench of the insulator on the channel with PET-MAD, 10 runs (273 atoms): 1,075 to 2,692 s each on 16 vCPUs (AMD EPYC).", "r²SCAN relaxation of the stack in our DFT code, 10 runs (369 atoms): 225 to 650 s each on 16 vCPUs (AMD EPYC, Intel Xeon)."]}